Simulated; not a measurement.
{"formula": "Ba2PuO2(AsO4)2", "space_group": "C2/m", "property": "refractive index and optical absorption", "method": {"name": "r²SCAN by independent particles, moved to HSE06's gap, without excitons, local fields, phonons or spin–orbit coupling", "program": "dft", "known_error": "We have no test on magnets, and in our tests on 54 other crystals with direct gaps over 1.2 eV, it missed the refractive index measured below the gap by 3% on average."}, "notes": ["Spin–orbit coupling, which is left out, splits a partly filled f shell, and may change the gap and this spectrum markedly.", "The onsets share the error of HSE06's gap. We have no test on such magnets, and in our tests on four magnetic dioxides of actinides HSE06 missed the measured gap by 0.3 eV on average.", "Coordinates of k are in the reciprocal axes of the conventional cell.", "The remaining notes are on the crystal's structure and ground state.", "A partly filled 5f shell has several states in r²SCAN, and a calculation can end in one that is up to 0.1 eV per atom above the lowest, with another gap and another ranking of the magnetic orders.", "r²SCAN puts the filled 5f levels of plutonium too high and the empty ones too low, so the real gap may be much wider than r²SCAN's, as it was by 1.5 to 2 eV in our tests of three dioxides.", "With spin–orbit coupling a gap in r²SCAN is usually too narrow, so it needn't be nearer the real one than the gap without.", "r²SCAN can choose the wrong magnetic order, or give one to a crystal that really has none."], "caution": "Some of these results are doubtful; see the notes after them.", "structure": {"cell": {"a": 12.698, "b": 5.694, "c": 7.124, "beta": 103.98}, "sites": [["Ba", "4i", 0.3366, 0, 0.2892], ["Pu", "2a", 0, 0, 0], ["As", "4i", 0.3502, 0, 0.7757], ["O", "4i", 0.0103, 0, 0.7597], ["O", "4i", 0.2296, 0, 0.6168], ["O", "4i", 0.4519, 0, 0.6659], ["O", "8j", 0.1408, 0.2654, 0.0697]], "relaxed_in": "r²SCAN", "starting_structure": "a guess, made by putting other elements into another crystal's structure, and relaxing or resizing it with learned potentials"}, "values": {"refractive_index_at_long_wavelengths": 1.77, "electronic_permittivity": 3.15, "refractive_index_at_589_nm": 1.8, "refractive_index_at_589_nm_by_polarisation": {"along b": 1.76, "perpendicular to the bc plane": 1.78, "along c": 1.87}, "birefringence_at_long_wavelengths": 0.115, "birefringence_at_589_nm": 0.11, "abbe_number": 35, "onset_of_direct_absorption_at_1_per_μm_eV": 3.55, "onset_above_band_gap_eV": 0.1, "onset_of_direct_absorption_at_10_per_μm_eV": 5.27, "direct_absorption_at_589_nm_per_μm": 0, "efficiency_of_an_ideal_solar_cell_0.5_μm_thick_by_direct_absorption_percent": 0.5}, "ground_state": {"method": "r²SCAN", "program": "dft", "energy_above_hull_meV_per_atom": 0, "magnetic_order": "ferromagnetic", "kind_of_order_is_decided_in_this_method": false}, "notes_on_the_results": {"notes": ["Every transition is moved up by 1.68 eV, which makes the least direct gap 3.48 eV, as in HSE06. The band gap in HSE06 is 3.45 eV, and without phonons nothing is absorbed between the two.", "The transition across r²SCAN's least direct gap, at the zone-boundary point k = (1, 0, −0.5), is forbidden or nearly so: its Kane energy 2|p|²/m is under 0.01 eV. No transition at that point up to 3.0 eV higher has a mean Kane energy of 1 eV.", "Some polarisation reaches 1 per μm at 3.53 eV, but from 3.81 to 3.98 eV none does, and only at 4.06 eV do they all. The first polarisation lies along b and the last at 29° from c, 90° apart. In between, the strongest absorption falls back to 0.06 per μm, at 3.88 eV.", "Up to 10 eV, the mean ε₂, smoothed by 0.1 eV, has 5 peaks, of which the lowest in energy and the most prominent are 0.69 at 4.4 eV, 0.92 at 5.4 eV, 0.94 at 6.6 eV and 2.3 at 8.1 eV.", "In a magnet one shift for all transitions is crude, and those within an ion's own shell, which colour many such crystals, are missing. Local fields, which are strong in a molecule or a molecular ion, would lower the index most along its bonds, and can halve the birefringence. With Pu, spin–orbit coupling could lower the edge by anything from almost nothing to about 1.2 eV, and no value from this spectrum is corrected for that. If p, d or f levels of Pu form a band edge, spin–orbit coupling mixes them, which can brighten a weak or forbidden transition, though not one that parity forbids, and can shrink the spread between polarisations. r²SCAN misplaces the f levels of Pu, so the transitions from or to them are unreliable.", "A weaker band lies below the main absorption, and the onset at 1 per μm may be either's.", "The remaining notes are on the crystal's structure and ground state.", "The ground state's moments on plutonium are the spins alone, without the orbital moments that spin–orbit coupling brings. The real moments on plutonium, and their order, may be quite different, or they may vanish.", "The magnetic order is undecided, since the lowest states are too close to rank with confidence."]}, "run_times": {"this_property": ["HSE06 single point with band energies, 2 runs (15 atoms, 30 k-points, bands at 6 k-points, spin-polarised): 3.9 to 5.3 min each on 16 vCPUs (AMD EPYC).", "PBEsol+U single point, 3 runs (15 atoms, 15 k-points, spin-polarised): 14 to 54 s each on 4 vCPUs (AMD EPYC), summing to 92 s.", "PBEsol+U search for the lowest filling of the orbitals (15 atoms, 15 k-points, spin-polarised, light settings): 65 s on 4 vCPUs (AMD EPYC).", "r²SCAN single point with independent-particle optics, 2 runs (15 atoms, 240 k-points, spin-polarised): 54 s (1 k-point for the optics, 45 empty bands) and 8.7 min (73 empty bands, k·p interpolation between the k-points) on 16 vCPUs (AMD EPYC).", "Together these used 5.2 vCPU-hours."]}}